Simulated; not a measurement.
{"property": "binding energies and charge levels of a defect pair", "host": "wurtzite GaN", "formula": "GaN", "space_group": "P6_3mc", "defect": "In on a site of Ga next to an interstitial H", "symbol": "In_Ga–H_i", "method": "The defects' values and the gaps are calculated by DFT, and not measured. The main ones are the hybrid HSE06's, with r²SCAN's beside them where those were obtained. The program is the DFT code, a plane-wave PAW code, at 420 eV, with one mean-value k-point in each supercell. In every functional the cell is held at r²SCAN's lattice, and the host's sites and the distances between them are r²SCAN's. At each charge r²SCAN relaxed many starts in the small cell (sites, bonds made or broken, spins and random moves), and the best of those in the main cell. HSE06 then relaxed the best few at the charges that might be stable, with further starts where a carrier might settle on one atom. Charged cells have Kumagai and Oba's correction (Phys. Rev. B 89, 195205), by our own code, with the static permittivity. Band edges are the perfect crystal's in the same functional, a hybrid's from a coarse mesh plus r²SCAN's change to a fine one, and they aren't shifted to the measured gap. As a check of the size, r²SCAN's lowest structures were relaxed again in the large cell. There is no spin–orbit coupling, dispersion term or vibrational energy. Each run's spin is collinear and fixed. Open shells with no net spin were tried only on dangling bonds in a covalent crystal, or where some moments had turned over by themselves. Holes on separate anions were mostly tried only with parallel spins, so their net spin is undecided.", "known_error": "Against 60 measured levels of pairs, most of them in Si and none a deep one in an oxide, this method's HSE06 missed by 0.09 eV on average and by at most 0.42, so close levels or spins may be in the wrong order, and 14 of the 60 came out metastable or at or beyond a band's edge. Against 18 measured binding energies HSE06 missed by 0.21 eV on average and by at most 0.74, nearly always binding too strongly. Other functionals' values weren't checked against measurements. Levels in wide-gap oxides and nitrides are probably less sure, since they move with the share of exact exchange. The large cell moved about 95% of r²SCAN's levels and bindings by 0.09 eV or less, though it tends to move a layered host's further. Searching 61 defects again, with three times the random moves, found a lower state in HSE06 for 5 of them, by 0.2 to 0.5 eV, and at 7 of 183 stable charges.", "definitions": "The two parts are nearest neighbours of their kinds of site, and an interstitial lies beside its partner or on an atom beside it. A binding energy is the separate parts' energy less the pair's, so it's positive where they attract. At a fixed charge the parts share it in the cheapest way that their counted states allow, which may leave a hole (h⁺) or an electron (e⁻) to the crystal. At a given Fermi level each has its own stable charge, and electrons come and go at that level. A neutral defect is the lowest of its neutral state and its charged ones with their carriers given to the crystal, at the band's edge or self-trapped. Each charge has the lowest sites, shape and spin that were found for it, so a level may join states on unlike sites. Levels are thermodynamic. Stable charges, structures and unlabelled values are HSE06's. A level at or just beyond an edge is of a localised state, and may lie inside the real gap, above all where HSE06's is too narrow. Another functional's values are for the same charges, from its own valence band, and may lie outside its own gap. They're left out where no such state was obtained in it, or its lowest isn't counted. A state isn't counted if a carrier has over 30% of its weight spread on the far half of the atoms, so shallow, hydrogen-like levels are missing, and such a donor or acceptor shows as charged across the gap. Nor is one in which the host breaks down at an extreme charge, by joining its anions with more holes than the parts bring or by further atoms leaving their sites, though most that have a milder charge's shape do count, as do most pairs with v_O at +2. Such states weren't searched in full. A state's energy is its cell's less the perfect cell's, with its electrons exchanged at the valence band's top and no reservoir for its atoms. Its nearest atoms are in Å from its middle. An atom's moment is the spin in its share of the cell, which can be a neighbour's dangling bond's. A small v is a vacancy.", "notes_with_values_in_HSE06_unless_they_name_another_method": [], "band_gap_eV": {"HSE06": 3.2, "r2SCAN": 2.35}, "binding_energies": {"at_fixed_charge": [{"reaction": "In_Ga(0) + H_i(+1) → In_Ga–H_i(+1)", "binding_eV": {"HSE06": 0.15, "r2SCAN": 0.17, "r2SCAN_in_the_large_cell": 0.18}}, {"reaction": "In_Ga(0) + H_i(-1) → In_Ga–H_i(-1)", "binding_eV": {"HSE06": 0.16, "r2SCAN": 0.17, "r2SCAN_in_the_large_cell": 0.18}}], "by_fermi_level_in_HSE06": [{"fermi_level": "the valence band's top", "reaction": "In_Ga(0) + H_i(+1) → In_Ga–H_i(+1)", "binding_eV": {"HSE06": 0.15}}, {"fermi_level": "mid-gap", "reaction": "In_Ga(0) + H_i(+1) → In_Ga–H_i(+1)", "binding_eV": {"HSE06": 0.15}}, {"fermi_level": "the conduction band's bottom", "reaction": "In_Ga(0) + H_i(-1) → In_Ga–H_i(-1)", "binding_eV": {"HSE06": 0.16}}], "between_neutral_defects_in_HSE06": {"binding_eV": {"HSE06": 0.15}, "with_their_carriers_in_the_crystal": ["In_Ga–H_i(+1)", "H_i(+1)"]}}, "stable_charges_in_HSE06": [1, -1], "charge_transition_levels": [{"transition": "(+1/-1)", "above_valence_band_eV": {"HSE06": 2.83, "r2SCAN": 2.21, "r2SCAN_in_the_large_cell": 2.22}, "below_conduction_band_in_HSE06_eV": 0.37}], "levels_of_metastable_charges_between": [{"transition": "(0/-1)", "above_valence_band_eV": {"HSE06": 2.2, "r2SCAN": 1.59}, "below_conduction_band_in_HSE06_eV": 1.0}], "parts_alone": {"In_Ga": {"stable_charges_in_HSE06": [0], "charge_transition_levels": []}, "H_i": {"stable_charges_in_HSE06": [1, -1], "charge_transition_levels": [{"transition": "(+1/-1)", "above_valence_band_eV": {"HSE06": 2.83, "r2SCAN": 2.22, "r2SCAN_in_the_large_cell": 2.22}, "below_conduction_band_in_HSE06_eV": 0.37}], "levels_of_metastable_charges_between": [{"transition": "(0/-1)", "above_valence_band_eV": {"HSE06": 2.01, "r2SCAN": 1.48}, "below_conduction_band_in_HSE06_eV": 1.18}]}}, "states": [{"method": "HSE06", "charge": 1, "stable_for_fermi_levels_eV": [0.0, 2.83], "net_spin_μB": 0, "structure": "One In lies on a 4-fold site of Ga, with 4 N at 2.08 to 2.23 Å. One H lies between the sites, with 1 N at 1.03 Å. Those two atoms are 3.26 Å apart.", "energy_eV": {"HSE06": -1833.285}, "of_which_Kumagai_Oba_correction_eV": 0.245, "nearest_atoms": ["In -1.34 0.77 0.51", "H 1.34 -0.77 -0.51", "N 0.49 -0.28 -0.21", "N -3.02 -0.23 -0.17", "N -1.31 2.73 -0.17", "Ga 0.23 -2.14 0.59", "Ga 1.97 0.87 0.60", "N -1.31 0.75 2.60", "Ga 0.24 -0.14 -2.24", "N 1.85 -2.91 -0.11", "N 3.45 -0.14 -0.11", "Ga 3.45 -1.99 0.54", "Ga 1.85 -2.92 -2.08", "Ga 3.45 -0.14 -2.08"], "next_state_found": {"method": "HSE06", "higher_by_eV": {"HSE06": 0.23}, "net_spin_μB": 0, "structure": "One H lies between the sites, with 1 N at 1.02 Å. One In lies on a 4-fold site of Ga, with 4 N at 2.08 to 2.22 Å. Those two atoms are 3.23 Å apart."}}, {"method": "HSE06", "charge": 0, "stable_for_fermi_levels_eV": null, "net_spin_μB": 1, "structure": "One In lies on a 4-fold site of Ga, with 4 N at 2.14 to 2.56 Å. One H lies between the sites, with 1 N at 1.03 Å. Those two atoms are 3.59 Å apart. Its largest moments, in μB, are 0.34 on In, 0.10 on N and 0.10 on N.", "energy_eV": {"HSE06": -1829.831}, "of_which_Kumagai_Oba_correction_eV": 0}, {"method": "HSE06", "charge": -1, "stable_for_fermi_levels_eV": [2.83, 3.2], "net_spin_μB": 0, "structure": "One In lies on a 4-fold site of Ga, with 1 H at 1.93 Å and 4 N at 2.13 to 2.15 Å. One H lies between the sites, with 2 Ga at 1.85 Å and 1 In at 1.93 Å. Those two atoms are 1.93 Å apart.", "energy_eV": {"HSE06": -1827.631}, "of_which_Kumagai_Oba_correction_eV": 0.092, "nearest_atoms": ["In -0.78 -0.45 -0.34", "H 0.78 0.45 0.34", "Ga 2.27 -0.43 -0.32", "Ga 0.76 2.18 -0.31", "N -0.91 1.54 -1.10", "N 0.88 -1.55 -1.10", "N -2.54 -1.46 -1.03", "N -0.89 -0.51 1.81", "N 2.38 -0.51 1.67", "N 0.75 2.32 1.67", "N 2.42 1.40 -1.05", "Ga 2.33 1.34 2.25", "Ga 0.76 -1.40 2.28", "Ga -0.83 1.36 2.28"], "next_state_found": {"method": "HSE06", "higher_by_eV": {"HSE06": 0.05}, "net_spin_μB": 0, "structure": "One H lies between the sites, with 3 Ga at 1.86 Å. One In lies on a 4-fold site of Ga, with 4 N at 2.10 to 2.13 Å and 1 H at 2.57 Å. Those two atoms are 2.57 Å apart."}}], "search": {"charges_tried": [-3, -2, -1, 0, 1, 2, 3], "r2SCAN_relaxations_in_the_small_cell": 335, "r2SCAN_relaxations_in_the_main_cell": 23, "HSE06_relaxations": 11}, "host_crystal": {"lattice": "relaxed in r²SCAN", "primitive_cell_Å": ["3.1830 0.0000 0.0000", "-1.5915 2.7566 0.0000", "0.0000 0.0000 5.1833"], "atoms_Å": ["Ga 0.0000 1.8377 0.0001", "Ga 1.5915 0.9189 2.5917", "N 0.0000 1.8377 1.9530", "N 1.5915 0.9189 4.5447"], "static_permittivity_in_r2SCAN_xx_yy_zz": [9.6, 9.6, 10.6], "supercells": {"small": {"atoms": 72, "nearest_image_Å": 9.9}, "main": {"atoms": 156, "nearest_image_Å": 12.6, "matrix": [[3, -1, 1], [-2, -3, 2], [1, -2, -2]], "k_point": [0.23, 0.27, 0.25]}, "large": {"atoms": 312, "nearest_image_Å": 16.4}}}, "run_times": ["search of many r²SCAN relaxations, four at a time, in the small cell, 10 runs (72 to 73 atoms): 627 to 1,285 s each on 16 vCPUs (AMD EPYC, Intel Xeon).", "r²SCAN relaxation, in the main cell, 24 runs: 49 to 176 s each on 8 vCPUs (AMD EPYC, Intel Xeon).", "HSE06 band edges, in the primitive cell (4 atoms): 11 s on 32 vCPUs (AMD EPYC).", "r²SCAN band edges, in the primitive cell, 2 runs (4 atoms): 6 to 9 s each on 32 vCPUs (AMD EPYC).", "HSE06 relaxation, in the main cell, 12 runs: 6 to 12 s each on one H100.", "r²SCAN relaxation, in the large cell: 58 s on 32 vCPUs (AMD EPYC).", "r²SCAN relaxation, in the large cell, 2 runs: 6 s each on one H100."]}